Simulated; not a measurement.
{"film": "amorphous SiOₓ with x = 1.75", "guest": "Rh", "charge": "+1", "method": "Plane-wave PAW DFT in our DFT code, at Γ, in fixed periodic cells with one added atom of the guest. Many starts were proposed by a learned potential, and r²SCAN found every structure here, with a cutoff of 330 eV, coarse grids and a held total spin. Energies are single points at those structures, with a free spin and the program's search for lower electronic states, in r²SCAN, r²SCAN+rVV10 and PBEsol at 570 eV, and in HSE06 and DD-PBE0 at 510 eV. (The cutoffs are smooth, and the program's warnings quote their upper ends, 10% higher.) Another method may prefer another site, spin or path than r²SCAN's. DD-PBE0 is PBE0 with 1/ε∞ of exact exchange, here 0.43. A full shell with a wide gap was tested for a magnetic state only in r²SCAN. There is no spin–orbit coupling, and no thermal or zero-point term. A cell's highest filled and lowest empty Kohn–Sham levels are given where they lie at the guest, shifted for its images, which can put them outside the gap.", "cells": "The film is modelled by 5 periodic cells, with no surface, which were chosen from 12 for a low energy and a wide gap. Each was built from chosen groups, with no dangling bond, by Wooten, Winer and Weaire's bond switching on our own rough springs, at a chosen 2.2 g/cm³, so its chemistry is assumed, and a deposited film has more defects. The learned potential PET-MAD-S 1.6 then relaxed each, with or without a brief anneal, and kept whichever of 30 or more local disturbances lowered it, and r²SCAN+rVV10 relaxed it to zero stress. This record uses 2 of them.", "check_against_measurements": "This film and charge haven't been checked. In the method's main check, which it missed, singly charged ions' barriers in SiO₂ and As₂Se₃ were about a quarter too low. Six looser comparisons were from 56% too low to 31% too high, and four disputed or doubtful measurements were missed by factors of 2 to 9.", "known_errors": "Cells' barriers scatter by a median 21% of their mean. A missed chain leaves a barrier too high, and a missed site too low. Searched twice as hard from another seed, 11 barriers under 2.8 eV moved by a mean of 7% (37% at worst). Higher ones are usually too high: 11 moved by a mean of 12% (39% at worst), mostly downwards. The RPA, at r²SCAN's structures, differed from 113 full shells' barriers by a mean of 4%, and VASP's r²SCAN from 14 barriers by 1%. In cells four times as large, 9 barriers at charge +1 moved by a mean of 1.4%, and 3 other saddles weren't found again. Real films have rarer and deeper traps, and other defects, than a few small cells do.", "film_alone": {"atoms_in_a_cell": {"Si": 40, "O": 70}, "density_g_per_cm3": 2.28, "r²SCAN_permittivity_at_Γ_as_a_median_of_three_cells": {"static": 4.16, "optical": 2.35}, "gap_at_Γ_eV": {"r²SCAN": 4.88, "r²SCAN+rVV10": 4.83, "PBEsol": 4.38, "HSE06": 5.78, "DD-PBE0": 8.06}}, "definitions": "A cell's barrier is the highest top on the lowest chain of hops found that takes the guest from its lowest site to a site at least 10 Å away, and counts from the lowest site. The search, in r²SCAN, pulled the guest from the low sites in many directions, ran elastic bands between some of them, converged the saddles that mattered, and relaxed to both sides of each. The other methods were run only at the first site and r²SCAN's one or two highest tops, so they can miss their own highest. It's that atom's own barrier, with no field and no other defect. The charge is the whole cell's, and the barrier has no correction for its images. The film's strain energy is that of its atoms as they stand, with the guest taken away, over the untouched film. Its lasting change compares the last site with the first, each emptied and relaxed. Two of the film's atoms count as bonded up to 0.33 Å over their covalent radii's sum, unless both are Si, Ge, B or P and they share two or more N, O or C neighbours. A bond is listed as broken or made only if their distance also changes by over 0.5 Å, and a metal's contacts with metals, Si or Ge aren't listed.", "this_charge's_mean_energy_over_the_stablest_at_mid-gap_eV": {"HSE06": 0.41}, "mean_barrier_eV": {"r²SCAN": 2.99, "r²SCAN+rVV10": 2.98, "PBEsol": 3.23, "HSE06": 2.85, "DD-PBE0": 2.72}, "methods_spread_percent_of_r²SCAN's": 17, "methods_agree_on_the_cells'_order": false, "rates": {"about": "log₁₀ of the rate a second of such a move, from each method's mean barrier, with an assumed prefactor of 10¹³ a second, no field, and the film and the charge unchanged. An error of 0.2 eV is 1.5 powers of ten at 400 °C.", "100 °C": {"r²SCAN": -27.4, "r²SCAN+rVV10": -27.2, "PBEsol": -30.6, "HSE06": -25.5, "DD-PBE0": -23.7, "r²SCAN's_slowest_and_fastest_cells": [-29.7, -25.0]}, "400 °C": {"r²SCAN": -9.4, "r²SCAN+rVV10": -9.3, "PBEsol": -11.2, "HSE06": -8.3, "DD-PBE0": -7.4, "r²SCAN's_slowest_and_fastest_cells": [-10.7, -8.1]}}, "by_cell": {"cell 1": {"search": "11 paths that a learned potential proposed, 568 pulls (41 of them drawing together atoms of the film that had lost a bond) and 25 bands met 181 sites and 60 converged saddles, in 18,394 force calls, of which the last 7,402 gained little or nothing.", "barrier_eV": {"r²SCAN": 2.82, "r²SCAN+rVV10": 2.81, "PBEsol": 3.28, "HSE06": 2.67, "DD-PBE0": 2.51}, "r²SCAN": {"lowest_site": {"film's_bonds_changed": {"broken": {"Si–Si": 2, "Si–O": 1}, "made": {"Si–O": 1}}, "neighbours_Å": "Si 2.12, Si 2.22, Si 2.24, O 2.31, O 2.41", "cell's_moment_μB": 0, "lowest_empty_level": {"over_the_film's_valence_edge_eV": 2.35, "share_on_the_guest": 0.36}, "film's_strain_energy_eV": 5.28, "atoms_within_3.6_Å_of_the_guest_xyz": "Si -1.94 -0.28 -0.79; Si 0.00 -1.89 1.15; Si -1.05 1.20 1.58; O 0.72 1.13 -1.89; O 1.59 -1.39 1.17; O 0.09 2.35 1.78; O -1.87 0.22 -2.34; Si -0.60 1.12 -2.93; O -2.41 1.93 1.12; O -1.34 0.43 2.98; O -0.16 -3.28 0.35; O -0.66 -2.08 2.61; O -3.27 -0.98 -0.27; Si 2.42 -0.66 2.37; O 1.98 0.86 2.74"}, "highest_top": {"distance_from_the_lowest_site_Å": 8.5, "film's_bonds_changed_since_then": {"made": {"Si–Si": 2}}, "neighbours_Å": "O 2.11, Si 2.30, Si 2.31, O 2.45, O 2.46", "cell's_moment_μB": 0.0, "guest's_Hirshfeld_moment_μB": 0.06, "highest_filled_level": {"over_the_film's_valence_edge_eV": -0.29, "share_on_the_guest": 0.59}, "lowest_empty_level": {"over_the_film's_valence_edge_eV": 0.95, "share_on_the_guest": 0.54}, "film's_strain_energy_eV": 2.82, "atoms_within_3.6_Å_of_the_guest_xyz": "O -1.66 -1.22 -0.45; Si -0.35 -2.24 -0.38; Si 2.02 -1.06 0.37; O 1.05 1.39 1.72; O -1.02 2.21 -0.35; Si 2.06 1.75 0.42; O 2.85 0.35 0.22; Si -2.98 -0.86 0.49; Si 0.41 3.05 -0.70; O -3.03 0.75 0.57; Si -2.24 2.16 0.79; O 2.14 -1.65 1.87; O 2.64 -1.99 -0.81; O -1.45 2.15 2.21; O -0.52 -3.35 0.77; O -0.17 -3.04 -1.78; Si 0.10 2.34 2.70"}, "hops": [{"top_eV": 2.77, "top_is": "the highest point of a pull or a band, as no saddle converged", "neighbours_at_the_top_Å": "O 2.10, O 2.21, O 2.35", "next_site_eV": 2.95, "neighbours_there_Å": "O 2.10, O 2.10, O 2.16", "guest_moves_Å": 3.7, "film's_largest_move_Å": 0.9, "lesser_sites_passed": 1}, {"top_eV": 2.71, "neighbours_at_the_top_Å": "O 2.12, O 2.15", "next_site_eV": 2.24, "neighbours_there_Å": "O 2.15, Si 2.25, O 2.26, Si 2.28", "guest_moves_Å": 1.4, "film's_largest_move_Å": 1.6, "lesser_sites_passed": 1}, {"top_eV": 2.37, "neighbours_at_the_top_Å": "Si 2.22, Si 2.29, O 2.33, O 2.35", "next_site_eV": 1.97, "neighbours_there_Å": "O 2.14, O 2.19, Si 2.26, Si 2.30, O 2.44", "guest_moves_Å": 1.5, "film's_largest_move_Å": 0.7, "lesser_sites_passed": 1}, {"top_eV": 2.65, "neighbours_at_the_top_Å": "Si 2.19, Si 2.27, O 2.38", "next_site_eV": 1.92, "neighbours_there_Å": "O 2.12, Si 2.16, Si 2.18, O 2.18, O 2.58", "guest_moves_Å": 2.3, "film's_largest_move_Å": 1.0, "lesser_sites_passed": 1}, {"top_eV": 2.82, "neighbours_at_the_top_Å": "O 2.11, Si 2.30, Si 2.31, O 2.45, O 2.46", "next_site_eV": 1.53, "neighbours_there_Å": "O 2.11, O 2.19, Si 2.19, Si 2.21, O 2.61", "guest_moves_Å": 2.8, "film's_largest_move_Å": 1.2, "lesser_sites_passed": 2}, {"top_eV": 2.3, "neighbours_at_the_top_Å": "Si 2.22, Si 2.23, O 2.35", "next_site_eV": 1.72, "neighbours_there_Å": "Si 2.22, Si 2.22, O 2.23, O 2.26, O 2.61", "guest_moves_Å": 1.9, "film's_largest_move_Å": 0.6}], "film's_bonds_changed_at_the_end": {"made": {"Si–Si": 1}}, "lasting_change_in_the_film_eV": 0.0}}, "cell 2": {"search": "14 paths that a learned potential proposed, 431 pulls (47 of them drawing together atoms of the film that had lost a bond) and 15 bands met 143 sites and 65 converged saddles, in 15,835 force calls, of which the last 7,503 gained little or nothing.", "barrier_eV": {"r²SCAN": 3.16, "r²SCAN+rVV10": 3.15, "PBEsol": 3.19, "HSE06": 3.04, "DD-PBE0": 2.93}, "r²SCAN": {"lowest_site": {"film's_bonds_changed": {"broken": {"Si–Si": 1}, "made": {"Si–O": 1}}, "neighbours_Å": "Si 2.20, Si 2.23, Si 2.25", "cell's_moment_μB": 0, "highest_filled_level": {"over_the_film's_valence_edge_eV": -0.86, "share_on_the_guest": 0.71}, "lowest_empty_level": {"over_the_film's_valence_edge_eV": 2.32, "share_on_the_guest": 0.41}, "film's_strain_energy_eV": 4.95, "atoms_within_3.6_Å_of_the_guest_xyz": "Si -1.48 0.26 -1.60; Si -2.06 0.03 0.84; Si 0.72 2.07 -0.49; O 1.70 2.13 0.83; O 1.45 -2.41 0.87; O -2.93 -0.40 -0.65; O -2.11 -1.26 1.78; O 1.62 1.83 -1.82; O -1.07 -0.72 -2.80; O -2.14 1.65 -2.10; O -2.96 1.18 1.48; O 2.43 -0.75 2.46; O 0.06 3.52 -0.68"}, "highest_top": {"distance_from_the_lowest_site_Å": 2.1, "film's_bonds_changed_since_then": {"broken": {"Si–O": 1}, "made": {"Si–Si": 1}}, "neighbours_Å": "O 2.19, Si 2.21, Si 2.25", "cell's_moment_μB": 0.0, "guest's_Hirshfeld_moment_μB": 0.02, "highest_filled_level": {"over_the_film's_valence_edge_eV": -0.44, "share_on_the_guest": 0.8}, "lowest_empty_level": {"over_the_film's_valence_edge_eV": 0.85, "share_on_the_guest": 0.58}, "film's_strain_energy_eV": 1.82, "atoms_within_3.6_Å_of_the_guest_xyz": "O -1.05 1.49 1.23; Si 1.25 -1.53 0.98; Si -0.68 0.16 2.14; O 2.43 -0.88 0.06; O 0.45 -2.68 0.17; Si -1.90 2.04 -0.09; O -2.84 0.88 -0.74; O -1.93 -0.76 2.52; O -0.70 -2.34 -2.25; O -0.27 1.38 -3.04; Si -0.60 2.65 -2.02; O 0.13 0.57 3.45; Si 0.34 -3.23 -1.38; O 1.72 -1.95 2.44"}, "hops": [{"top_eV": 3.0, "neighbours_at_the_top_Å": "O 2.05, Si 2.27, Si 2.38, Si 2.53, O 2.53, Si 2.69", "next_site_eV": 2.25, "neighbours_there_Å": "O 2.08, O 2.13, Si 2.19, Si 2.22", "guest_moves_Å": 1.8, "film's_largest_move_Å": 1.1, "lesser_sites_passed": 1}, {"top_eV": 3.16, "neighbours_at_the_top_Å": "O 2.19, Si 2.21, Si 2.25", "next_site_eV": 2.19, "neighbours_there_Å": "O 2.12, Si 2.14, Si 2.19, O 2.19, O 2.66", "guest_moves_Å": 2.1, "film's_largest_move_Å": 0.8, "lesser_sites_passed": 1}, {"top_eV": 2.8, "neighbours_at_the_top_Å": "Si 2.20, Si 2.21, O 2.30, O 2.37, O 2.39, Si 2.43, Si 3.07", "next_site_eV": 1.05, "neighbours_there_Å": "O 2.22, Si 2.28, Si 2.32, Si 2.33, Si 2.34, O 2.42", "guest_moves_Å": 1.7, "film's_largest_move_Å": 0.7}, {"top_eV": 2.52, "neighbours_at_the_top_Å": "O 2.19, Si 2.20, Si 2.25, O 2.41, O 2.42", "next_site_eV": 1.91, "neighbours_there_Å": "O 2.12, Si 2.22, Si 2.26, O 2.33, O 2.56", "guest_moves_Å": 2.8, "film's_largest_move_Å": 1.2, "lesser_sites_passed": 2}, {"top_eV": 2.75, "neighbours_at_the_top_Å": "O 2.15, O 2.22, O 2.26, Si 2.37, Si 2.58", "next_site_eV": 2.5, "neighbours_there_Å": "O 2.13, O 2.17, O 2.21, O 2.27", "guest_moves_Å": 0.7, "film's_largest_move_Å": 1.1}, {"top_eV": 2.45, "neighbours_at_the_top_Å": "O 2.01, O 2.66", "next_site_eV": 2.41, "neighbours_there_Å": "O 2.08, O 2.17, O 2.18, O 2.60", "guest_moves_Å": 2.8, "film's_largest_move_Å": 0.5, "lesser_sites_passed": 1}], "film's_bonds_changed_at_the_end": {"broken": {"Si–O": 1}, "made": {"Si–Si": 1}}, "lasting_change_in_the_film_eV": 0.0}}}, "doubts": ["Some of these results are doubtful; see the notes after them."], "notes_on_the_results": {"doubts": ["In cell 1 the single points put the barrier far from the search's own, so an electronic state probably differs.", "In cell 2 the single points put the barrier far from the search's own, so an electronic state probably differs."]}, "run_times": ["further relaxations at one charge, in r²SCAN at the searches' cutoff, in our DFT code, 2 runs (111 atoms): 83 to 89 s each on one H100.", "a stretch of the search for hops, in r²SCAN at the searches' cutoff, in our DFT code, 4 runs (111 atoms): 380 to 1,512 s each on one H100.", "searches for saddles and their ends with a learned potential, and not DFT, 4 runs (111 atoms): 170 to 383 s each on one shared H100.", "saddles from proposed paths, in r²SCAN at the searches' cutoff, in our DFT code, 2 runs (111 atoms): 260 to 367 s each on one H100.", "bands that could complete a lower chain, in r²SCAN at the searches' cutoff, in our DFT code, 2 runs (111 atoms): 26 to 52 s each on one H100.", "single points in r²SCAN, with the search for lower states, in our DFT code, 7 runs (110 to 111 atoms): 178 to 2,134 s each on 8 vCPUs (AMD EPYC 9755, Intel Xeon 6975P-C).", "single points in r²SCAN, then r²SCAN+rVV10, then PBEsol, with the search for lower states, in our DFT code, 6 runs (111 atoms): 149 to 694 s each on 8 vCPUs (AMD EPYC 9755, Intel Xeon 6975P-C).", "single points in HSE06, then DD-PBE0, with the search for lower states, in our DFT code, 6 runs (111 atoms): 28 to 62 s each on one H100.", "relaxations of the film with the guest taken out, in r²SCAN at the searches' cutoff, in our DFT code, 2 runs (110 atoms): 155 to 157 s each on 4 vCPUs (AMD EPYC 9755)."]}